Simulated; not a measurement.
{"formula": "MgW2O6", "space_group": "Pmn2_1", "property": "piezoelectric response", "method": {"name": "r²SCAN+U (U = 3 eV on W), from the Berry phases and stresses of strained cells, the Born charges and the vibrations at Γ, at 0 K, with those charges from Berry phases, and with the electronic permittivity in HSE06, in its magnetic order", "program": "dft", "known_error": "In our tests of r²SCAN on three crystals like wurtzite, d₃₃ was 2 to 20% from the measured one, and a soft crystal's coefficients, or those whose electrons' and atoms' parts largely cancel, can be much further off; none of those tests was on a magnet."}, "notes": ["The coefficients are the independent ones of one domain, in Voigt's notation, with x along a and y in the plane of a and b. e is for a held strain, and d for a free crystal. Both change sign in the inverted crystal.", "The values leave out spin–orbit coupling.", "The remaining notes are on the crystal's structure and ground state.", "The gap in r²SCAN+U may be too narrow, but a U on Mo or W can also open a gap in a crystal that is really a metal.", "The magnetic orders were compared without spin–orbit coupling, which is strong on W, and can change which is lowest.", "r²SCAN+U can choose the wrong magnetic order, or give one to a crystal that really has none.", "A U can give moments to a compound with one d electron that really has none, as it does the metal SrVO₃, and VO₂, whose ions really pair."], "caution": "Some of these results are doubtful; see the notes after them.", "structure": {"cell": {"a": 7.517, "b": 5.439, "c": 5.093}, "sites": [["Mg", "2a", 0, 0.1779, 0], ["W", "4b", 0.2463, 0.7412, 0.0185], ["O", "2a", 0, 0.2707, 0.387], ["O", "2a", 0, 0.7946, 0.1304], ["O", "4b", 0.1824, 0.4463, 0.8584], ["O", "4b", 0.1914, 0.9839, 0.7499]], "relaxed_in": "r²SCAN+U (U = 3 eV on W)", "starting_structure": "a calculated one from the Alexandria database"}, "values": {"largest_longitudinal_e_C_per_m2": 2.77, "largest_longitudinal_d_pC_per_N": 12.6, "largest_shear_d_pC_per_N": 28.8, "size_of_hydrostatic_d_pC_per_N": 8.6, "largest_longitudinal_g_mV_m_per_N": 39.6, "largest_thickness_coupling_k2_percent": 8.6, "largest_shear_thickness_coupling_k2_percent": 10.4, "largest_clamped_film_e31f_C_per_m2": 3.4, "largest_harvesting_figure_GPa": 38.3, "e_C_per_m2": {"e15": -0.48, "e24": -1.91, "e31": 0.23, "e32": -3.38, "e33": 0.03}, "d_pC_per_N": {"d15": -8.2, "d24": -15.8, "d31": 1.7, "d32": -21.6, "d33": 11.3}, "elastic_constants_GPa": {"C11": 395, "C12": 48.7, "C13": 53.1, "C22": 222, "C23": 119, "C33": 224, "C44": 121, "C55": 58.4, "C66": 63.1}}, "ground_state": {"method": "r²SCAN+U", "program": "dft", "energy_above_hull_meV_per_atom": 133, "magnetic_order": "antiferromagnetic"}, "notes_on_the_results": {"notes": ["Those differ slightly, which adds to the error of any difference between the runs, and can by itself fail a check.", "Perturbation theory here doesn't take r²SCAN with spin, so the electronic permittivity, on which k² and g rest in part, is HSE06's. The field's k-mesh was a little too coarse. So HSE06's response is corrected by half of the change that PBEsol+U shows from that mesh to a converged one, since HSE06's electronic permittivity changed by about that share in our tests. Uncorrected, the mean electronic permittivity is 9.42. In our tests HSE06's electronic permittivity was 5% below the measured one in MnO, and 7 to 25% below PBEsol+U's in four oxides.", "The longitudinal e is largest in size along (x, y, z) = (0.00, 0.82, 0.58), at −2.77 C/m². Of that, +0.06 comes from the electrons with the atoms held, and −2.83 from the atoms' shifts.", "A plate's most nearly longitudinal thickness vibration has a coupling k² of up to 8.6%, with the plate's normal along (x, y, z) = (0.00, 0.85, 0.53). Along it, the static permittivity with the cell held is 31.6, and the stiffness against stretching is 279 GPa. A shear thickness vibration's k² is up to 10.4%, with the normal along (x, y, z) = (0.00, 0.57, 0.82). Its motion is along (x, y, z) = (0.00, 0.73, −0.68), with an e of 1.41 C/m² in size and a stiffness at zero field of 59.0 GPa. The static permittivity along that normal is 32.9.", "In a film that its substrate holds in the plane, the transverse coefficient e₃₁,f, which is the charge on its faces for a stretch in the plane, is up to 3.40 C/m² in size, with the film's normal along c. With that normal, e₃₁,f is −3.40 C/m² for a stretch along (x, y, z) = (0.00, 1.00, 0.00), against +0.22 for one across that. Of the −3.40, +0.17 comes from the electrons with the atoms held, and −3.57 from the atoms' shifts, to which the vibration at 174 cm⁻¹ (52% W, 33% O and 15% Mg, by kinetic energy) gives −1.90. The harvesting figure e₃₁,f²/ε is up to 38.3 GPa, with the normal along c, where the film's relative permittivity is 34.1.", "In size, the largest longitudinal d is 12.6 pC/N, along (x, y, z) = (0.00, 0.86, 0.51). The largest voltage coefficient g of a plate with electrodes on its faces, which is d over the free crystal's permittivity, both along its normal, is 39.6 mV m/N, along (x, y, z) = (0.00, 0.87, 0.48). The largest shear coefficient of any cut is 28.8 pC/N in size, with the field along (x, y, z) = (0.00, 0.53, 0.85), and the shear in a plane that contains the field. The hydrostatic coefficient, which is the polarisation that an equal pressure on all sides gives, is 8.6 pC/N in size. For a field along the polar axis, in whichever sense gives the larger result, the least of the three principal strain coefficients is −11.3 pC/N.", "For comparison, the crystal was relaxed again and calculated wholly in PBEsol, with a U of 6.2 eV on W. Its volume there is 0.3% larger. Its gap on the k-mesh is then 1.52 eV. That gives a largest longitudinal e of 2.42 C/m² and d of 11.1 pC/N. That relaxation, and any run in PBEsol with phonons or Berry phases, count in this record's times, but not in its values.", "The remaining notes are on the crystal's structure and ground state.", "Against the structure on which the magnetic orders were first compared, the lowest one's relaxation strains the crystal by up to 1.4% and shifts atoms by up to 0.07 Å."]}, "run_times": {"this_property": ["r²SCAN+U finite-difference Γ-point phonons with their ground state (18 atoms, 96 k-points, spin-polarised): 12 min on 16 vCPUs (AMD EPYC).", "r²SCAN+U single point with Berry-phase polarisation, 38 runs (18 atoms, spin-polarised): from 29 s (210 k-points) to 77 s (280 k-points) on 16 vCPUs, summing to 33 min.", "HSE06 single point (18 atoms, 36 k-points, spin-polarised): 4.3 min on 16 vCPUs (AMD EPYC).", "HSE06 DFPT permittivity and Born charges with their ground state (18 atoms, 36 k-points, spin-polarised): 44 min on 32 vCPUs (Intel Xeon).", "PBEsol+U single point, 4 runs (18 atoms, spin-polarised): from 14 s (24 k-points, light settings) to 29 s (54 k-points) on 4 vCPUs (AMD EPYC), summing to 85 s.", "PBEsol+U single point (18 atoms, 200 k-points, spin-polarised): 23 s on 16 vCPUs (AMD EPYC).", "PBEsol+U search for the lowest filling of the orbitals, 3 runs (18 atoms, 18 k-points, spin-polarised, light settings): 14 to 85 s each on 4 vCPUs (AMD EPYC), summing to 1.9 min.", "PBEsol+U single point (18 atoms, 200 k-points, spin-polarised): 20 s on 16 vCPUs (AMD EPYC).", "PBEsol+U single point, 2 runs (18 atoms, 24 k-points, spin-polarised, light settings): 12 to 13 s each on 4 vCPUs (AMD EPYC).", "PBEsol+U single point with band energies, 3 runs (18 atoms, 200 k-points, spin-polarised): from 20 s (bands at 20 k-points) to 27 s (bands at 97 k-points) on 16 vCPUs (AMD EPYC), summing to 72 s.", "PBEsol+U DFPT permittivity and Born charges with their ground state (18 atoms, 36 k-points, spin-polarised): 2.0 min on 16 vCPUs (AMD EPYC).", "PBEsol+U DFPT permittivity and Born charges with their ground state (18 atoms, 72 k-points, further k-points of its own for the field's response, spin-polarised): 92 s on 16 vCPUs (AMD EPYC).", "PBEsol+U relaxation (18 atoms, 54 k-points, spin-polarised, 7 steps): 22 s on 16 vCPUs (AMD EPYC).", "PBEsol+U single point with band energies, 3 runs (18 atoms, 200 k-points, spin-polarised): from 28 s (bands at 59 k-points) to 44 s (bands at 40 k-points) on 16 vCPUs (AMD EPYC), summing to 1.9 min.", "PBEsol+U DFPT Γ-point phonons, permittivity and Born charges with their ground state (18 atoms, 72 k-points, further k-points of its own for the field's response, spin-polarised): 3.9 min on 16 vCPUs (AMD EPYC).", "PBEsol+U single point with Berry-phase polarisation, 7 runs (18 atoms, 210 k-points, spin-polarised): 22 to 35 s each on 16 vCPUs (AMD EPYC), summing to 3.3 min.", "Together these used 41 vCPU-hours."]}}